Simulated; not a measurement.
{"material": "amorphous Al₅₃La₄₇ oxide", "nominal_atomic_percent": {"Al": 21.2, "La": 18.8, "O": 60.0}, "how_its_cells_were_made": "The learned potential PET-MAD-S 1.6 cooled 6 melts of about 100 atoms (starting temperature 3400 to 3900 K) at 75 to 85 K/ps, with its pressure corrected to DFT's, to 45% of their starting temperature, and then to 300 K in a few ps. VASP, in r²SCAN+rVV10 without spin, then relaxed each glass's atoms and volume at 0 K. Springs kept the hot anions from pairing. So fast a quench leaves more disorder than a real glass has, and the composition may really crystallise or unmix.", "cell": "Number 6 of 6. One cell's values scatter about the glass's.", "atoms_in_the_cell": {"Al": 21, "La": 19, "O": 60}, "structure": {"method": "A learned potential's quench, last relaxed in r²SCAN+rVV10 by our DFT code.", "cubic_cell_side_angstrom": 11.268, "positions_angstrom": {"Al": [[6.69, 1.06, 1.16], [3.52, 1.74, 8.96], [6.86, 6.56, 4.45], [2.81, 10.76, 4.91], [4.83, 5.19, 2.44], [3.52, 3.23, 0.49], [9.74, 6.89, 3.61], [6.63, 8.92, 10.15], [1.83, 8.73, 0.31], [1.24, 7.08, 9.06], [6.48, 1.4, 4.1], [0.97, 4.19, 9.92], [4.24, 5.73, 5.14], [3.34, 7.76, 2.9], [4.65, 9.77, 1.19], [9.94, 7.1, 7.52], [9.56, 10.84, 0.88], [3.76, 0.9, 2.54], [1.01, 8.71, 6.68], [5.95, 9.84, 5.26], [3.17, 4.79, 8.1]], "La": [[0.61, 5.19, 1.74], [9.45, 2.86, 10.53], [10.02, 9.86, 9.29], [1.16, 0.78, 11.22], [4.21, 2.52, 5.87], [7.11, 0.76, 8.38], [9.04, 10.3, 5.81], [6.83, 7.53, 7.49], [9.19, 6.65, 10.95], [0.46, 1.26, 7.22], [0.34, 9.6, 3.3], [6.21, 3.87, 10.05], [3.73, 10.06, 7.97], [0.99, 5.2, 5.41], [7.47, 9.09, 2.44], [8.6, 3.73, 6.34], [8.14, 4.19, 2.43], [10.94, 2.06, 3.56], [4.32, 6.96, 10.77]], "O": [[8.52, 5.96, 4.52], [2.46, 0.88, 5.94], [1.84, 8.28, 2.03], [5.88, 5.98, 5.79], [4.59, 9.0, 2.74], [3.27, 6.97, 4.45], [4.9, 4.22, 0.98], [8.94, 8.54, 7.4], [5.07, 0.21, 1.43], [4.68, 1.3, 3.96], [7.81, 3.08, 8.54], [6.95, 10.93, 4.24], [0.17, 10.05, 7.43], [1.71, 9.4, 5.24], [10.99, 3.29, 6.19], [8.75, 5.85, 7.51], [6.02, 8.88, 0.5], [2.14, 4.17, 11.24], [0.67, 9.82, 10.95], [0.02, 7.26, 6.42], [9.29, 9.08, 0.64], [10.77, 7.41, 9.08], [10.02, 0.53, 10.73], [10.85, 4.98, 10.63], [4.5, 5.42, 9.03], [6.72, 8.29, 4.74], [6.79, 2.15, 2.53], [6.58, 2.18, 5.69], [3.28, 4.99, 6.38], [10.8, 0.12, 4.89], [7.06, 1.79, 10.89], [4.4, 4.42, 3.96], [2.14, 8.13, 7.95], [0.16, 6.54, 3.72], [5.19, 8.69, 9.11], [1.57, 5.36, 8.65], [4.21, 2.44, 10.37], [3.76, 6.44, 1.78], [10.24, 3.26, 1.55], [4.77, 1.03, 7.96], [4.28, 10.08, 5.6], [9.48, 6.28, 1.96], [8.95, 2.95, 4.18], [2.36, 0.45, 9.14], [1.93, 7.23, 10.66], [7.97, 11.18, 1.55], [7.67, 10.17, 9.64], [6.35, 6.04, 2.85], [2.53, 11.08, 3.19], [10.89, 0.1, 1.93], [9.45, 8.63, 3.78], [2.86, 1.96, 1.5], [9.32, 0.55, 7.58], [1.12, 3.93, 3.52], [7.97, 4.63, 0.03], [2.91, 3.06, 8.01], [7.18, 7.26, 9.88], [0.41, 2.56, 9.56], [3.42, 9.42, 0.04], [6.63, 9.97, 6.88]]}}, "density": {"method": "The volume that VASP's r²SCAN+rVV10 gave after the learned potential's quench.", "known_error": "It was 4% from the measured density (root mean square) in 45 oxide glasses and dense films.", "g_per_cm3": 4.84}, "thermal_conductivity": {"method": "Calculated by the harmonic theory of Allen and Feldman, in r²SCAN+rVV10 without spin, by our plane-wave PAW DFT code. That relaxed the cell's atoms again at its volume, to 0.003 eV/Å, and found its force constants by perturbation theory, at 500 eV and Γ. They were interpolated to 4×4×4 wavevectors, with the long-ranged forces of the Born charges. A mode's diffusivity sums its couplings to the others by the heat flux, and we gave that sum's delta function a Gaussian's standard deviation of 1.1 meV, which is four spacings of the lower half of the modes. The modes have Bose–Einstein statistics, and the structure is frozen at every temperature. Anharmonicity, the long free paths of sound waves, any electrons' heat and a film's interfaces are left out.", "known_error": "It usually reads low, and it failed its check on films. For about 55 bulk oxide glasses at room temperature, it gave a median 0.8 of the measured value, and 0.65 to 1.1 for eight in ten. About a quarter of those were measured as diffusivities, which we multiplied by our own heat capacities. For 19 oxide and nitride films the median was 0.8 too, but that range was 0.5 to 1.6, and it predicted the changes between one laboratory's films no better than assuming none. In–Zn and In–Ga–Zn oxides read 0.45 to 0.75, and no oxide of Hf or Zr could be checked. Other temperatures are nearly unchecked, and the cold values can be much lower still, as Si₃N₄'s was at 100 K.", "at_300_k_w_per_m_k": 0.775, "along_x_y_and_z_at_300_k_w_per_m_k": [0.757, 0.736, 0.832], "by_temperature_w_per_m_k": {"100 K": 0.39, "150 K": 0.543, "200 K": 0.65, "250 K": 0.723, "300 K": 0.775, "400 K": 0.84, "500 K": 0.876, "600 K": 0.898}}, "dielectric_response": {"method": "Perturbation theory in r²SCAN+rVV10 by our DFT code, on a shifted 2×2×2 mesh, with the ions' part from the harmonic modes at Γ. One soft mode can dominate that part in a cell.", "known_error": "These weren't themselves checked against measurements. In 356 oxide cells both constants were a median 2% above those of a method in VASP, whose static constant erred by about 25% against measured oxides. That one was 1.6 to 1.8 times too high for five of nine films with much La or Zr, and only 0.4 to 0.6 of the four highest measured constants, those of Nb₂O₅, SrTa₂O₆, LaLuO₃ and a bismuth borate.", "electronic_dielectric_constant": 3.5, "static_dielectric_constant": 16.9, "mean_born_charges_e": {"Al": 2.63, "La": 3.95, "O": -2.17}}, "run_times": ["r²SCAN+rVV10 relaxation, perturbation theory with a field and Allen–Feldman sums in our DFT code (100 atoms): 514 s on 16 vCPUs (AMD EPYC)."]}